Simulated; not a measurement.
{"formula": "InHfF5", "space_group": "Immm", "property": "one free layer's structure and bands, and the energy to peel it off the crystal", "method": {"name": "r²SCAN+rVV10, with HSE06 for the gap that is marked so", "program": "dft", "known_error": "In our tests its exfoliation energies lay within the wide scatter of measurements for three crystals and 35% under the one measurement for a fourth, the gaps of 11 monolayers were on average a fifth narrower than tunnelling spectra give on a substrate (which itself narrows them), and the ionisation energies of three dichalcogenides were within 0.15 eV of the usual values on a substrate, so that with the narrow gaps their affinities came out 0.4 to 0.6 eV too large, while wide-gap BN's ionisation energy was 1.5 eV too small. Those tests were all without HSE06."}, "notes": ["X lies along the layer's a, and Y along its b.", "The layer's other figures leave out spin–orbit coupling.", "The shortest contact between the crystal's layers is F–F.", "The layer was relaxed with about 14 Å of vacuum between its images, keeping its symmetry, and wasn't tested for distortions or unstable vibrations. Its cell is converged to about 0.3% by its stress, with any steps made between relaxations in fixed cells.", "The space group and the ground state are the bulk crystal's, as are the sizes of the errors in the later notes, though their warnings about the method hold for the layer too.", "The remaining notes are on the crystal's structure and ground state.", "The gap of a halide in r²SCAN+rVV10 is typically 25 to 35% too narrow, by our tests."], "caution": "Some of these results are doubtful; see the notes after them.", "structure": {"free_layer": {"layer_group_in_its_standard_setting": "pmmm", "cell": {"a": 4.127, "b": 6.434, "gamma": 90.0}, "columns": ["element", "x", "y", "height_Å"], "atoms": [["In", 0.0, 0.0, 0.0], ["Hf", 0.5, 0.5, 0.0], ["F", 0.5, 0.2721, -1.319], ["F", 0.5, 0.7279, -1.319], ["F", 0.0, 0.5, 0.0], ["F", 0.5, 0.2721, 1.319], ["F", 0.5, 0.7279, 1.319]], "relaxed_in": "r²SCAN+rVV10"}, "bulk_crystal": {"cell": {"a": 4.187, "b": 6.394, "c": 8.571}, "sites": [["In", "2a", 0, 0, 0], ["Hf", "2c", 0.5, 0.5, 0], ["F", "2d", 0.5, 0, 0.5], ["F", "8l", 0, 0.2268, 0.345]], "relaxed_in": "r²SCAN+rVV10", "starting_structure": "a calculated one from the Alexandria database"}}, "values": {"exfoliation_energy_meV_per_Å2": 16.8, "exfoliation_energy_meV_per_atom": 64, "exfoliation_energy_from_a_better_stacking_meV_per_Å2": 28.4, "layer_band_gap_eV": 4.65, "layer_gap_is_direct": false, "layer_least_direct_gap_eV": 4.91, "layer_valence_top_at": "X", "layer_conduction_bottom_at": "Y", "layer_band_gap_hse06_eV": 5.26, "layer_band_gap_with_spin_orbit_eV": 4.62, "layer_ionisation_energy_eV": 8.08, "layer_electron_affinity_eV": 3.43, "layer_magnetic_order": "none", "layer_thickness_between_outermost_nuclei_Å": 2.64, "layer_strain_when_freed_percent": {"least": -1.4, "greatest": 0.6}, "layer_spacing_in_the_crystal_Å": 4.29, "shortest_contact_between_layers_Å": 2.67}, "ground_state": {"method": "r²SCAN+rVV10", "program": "dft", "energy_above_hull_meV_per_atom": 176, "magnetic_order": "none"}, "notes_on_the_results": {"notes": ["By an estimate from runs of rigid layers, the crystal would gain 11.6 meV/Å² by sliding its layers to another stacking.", "Where the edges lie is less sure than the gap, since other valleys may come close.", "In HSE06, by the DFT code, at the same positions and without spin–orbit coupling, the layer's gap is 5.26 eV, indirect by 0.31 eV. The crystal's gap in HSE06 is 5.13 eV.", "In the DFT code's r²SCAN+rVV10, the layer's gap is 4.62 eV with spin–orbit coupling and 4.65 eV without.", "The remaining notes are on the crystal's structure and ground state.", "Another structure of this formula, one built by analogy with a form of TlZrF₅, in space group P2_1/c, lies 161 meV per atom below the crystal."]}, "run_times": {"this_property": ["r²SCAN+rVV10 single point, 39 runs (7 atoms): from 9 s to 14 s (both of those: 168 k-points) on 4 vCPUs (AMD EPYC), summing to 7.5 min.", "r²SCAN+rVV10 relaxation in a fixed cell, 4 runs (7 atoms, 24 k-points, cell with vacuum): from 13 s (3 steps) to 15 s (4 steps) on 4 vCPUs (AMD EPYC), summing to 56 s.", "r²SCAN+rVV10 single point with band energies, 2 runs (7 atoms, 24 k-points, bands at 47 k-points, cell with vacuum): 6 to 14 s each on 16 vCPUs (AMD EPYC).", "r²SCAN+rVV10 single point with band energies, 4 runs (7 atoms, 24 k-points, cell with vacuum): from 12 s (bands at 7 k-points) to 16 s (bands at 19 k-points) on 4 vCPUs (AMD EPYC), summing to 54 s.", "HSE06 single point with band energies, 2 runs (7 atoms): 6 s (45 k-points, bands at 4 k-points) and 12 s (18 k-points, bands at 2 k-points) on 16 vCPUs (AMD EPYC).", "r²SCAN+rVV10+SOC single point with band energies (7 atoms, 18 k-points, bands at 12 k-points): 10 s on 16 vCPUs (AMD EPYC).", "Together these used 50 vCPU-minutes."]}}